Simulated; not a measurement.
{"formula": "LaYCo2Ge4", "space_group": "Amm2", "property": "relaxed structure and formation energy", "method": {"name": "r²SCAN", "program": "dft", "known_error": "On magnetic metals in our tests, it missed measured formation enthalpies by 0.08 eV per atom and volumes by 2% on average. Its competing phases and elements may have used any of our builds. Put on one zero, their energies agreed within 0.13 meV per atom in nine of ten, but about one magnetic run in fifty ended in another state."}, "notes": ["A learned potential took the relaxation's first steps, and DFT finished it. No distortion of lower symmetry was looked for, except any that an order of spins or orbitals brings, so the crystal may be unstable against one.", "The hull is built from a list of measured and predicted phases of these elements, in the same method. Most of those were relaxed by a learned potential and then loosely by DFT, which in a few left the potential's cell as it was.", "In our tests the cohesive energies of 22 transition metals missed by 0.4 eV per atom on average, and a compound carries its elements' errors in proportion.", "The states at the Fermi level are averaged over about 0.1 eV.", "A label such as Co1 counts that element's sites, in the structure's order.", "Our list of phases has no other structure of this formula, so none was compared.", "r²SCAN puts the magnetic metals Cr, Fe and Co too low in energy beside many of their compounds, so one that has been made can seem unstable, most of all where that element is among its competing phases. In our tests, the formation energies of CoSb, Co₂P, Zr₂Co, HfCo₂, FeGe, FeSi and Cr₃Si lay about 0.1 to 0.2 eV per atom above measured ones, but those of Pt's alloys with Cr or Fe (CrPt₃, FePt, FePt₃ and Fe₃Pt) lay about as far below."], "caution": "Some of these results are doubtful; see the notes after them.", "values": {"formation_energy_eV_per_atom": -0.629, "energy_above_hull_meV_per_atom": 12, "cohesive_energy_eV_per_atom": 4.76, "band_gap_eV": 0.0, "states_at_fermi_level_per_eV_per_atom": 0.42, "unenhanced_sommerfeld_coefficient_mJ_per_K2_per_mol_of_atoms": 0.99, "density_g_per_cm3": 7.16, "volume_Å3_per_atom": 18.44, "magnetic_order": "antiferromagnetic", "kind_of_order_is_decided_in_this_method": true, "net_moment_μB_per_formula_unit": 0.0, "dimensions_of_bonding": 3, "is_polar": true, "nearest_neighbours_Å": {"Co–Ge": 2.24, "Y–Ge": 3.09, "La–Ge": 3.18}, "neighbours": {"La": "10 Ge at 3.18 to 3.38 Å and 4 Co at 3.19 Å", "Y": "10 Ge at 3.09 to 3.30 Å and 4 Co at 3.20 Å", "Co1": "5 Ge (1 at 2.24, 2 at 2.35 and 2 at 2.38 Å) and 4 Y at 3.20 Å", "Co2": "5 Ge (1 at 2.33, 2 at 2.42 and 2 at 2.44 Å) and 4 La at 3.19 Å", "Ge1 and Ge4": "4 Co at 2.35 to 2.44 Å, 4 Ge at 2.97 Å, 2 Y at 3.09 to 3.11 Å and 2 La at 3.19 to 3.20 Å", "Ge2": "1 Co at 2.24 Å, 2 Ge at 2.56 Å, 4 Y at 3.15 Å and 2 La at 3.38 Å", "Ge3": "1 Co at 2.33 Å, 2 Ge at 2.56 Å, 4 La at 3.18 Å and 2 Y at 3.30 Å"}, "shortest_distances_of_other_pairs_Å": {"Co–Co": 3.77}, "lowest_mixture_of_other_formulas": [{"formula": "YCo2Ge2", "space_group": "I4/mmm", "share_of_atoms": 0.531, "formation_energy_eV_per_atom": -0.557, "structure_is_from": "the Materials Project"}, {"formula": "La3Ge5", "space_group": "Fdd2", "share_of_atoms": 0.25, "formation_energy_eV_per_atom": -0.855, "structure_is_from": "the Materials Project"}, {"formula": "LaCoGe3", "space_group": "I4mm", "share_of_atoms": 0.156, "formation_energy_eV_per_atom": -0.569, "structure_is_from": "the Materials Project"}, {"formula": "Y3CoGe6", "space_group": "Cmcm", "share_of_atoms": 0.062, "formation_energy_eV_per_atom": -0.683, "structure_is_from": "our own calculations"}], "energy_above_that_mixture_meV_per_atom": 12}, "structure": {"cell": {"a": 4.171, "b": 4.222, "c": 16.751}, "sites": [["La", "2a", 0, 0, 0], ["Y", "2b", 0.5, 0, 0.22], ["Co", "2a", 0, 0, 0.7908], ["Co", "2b", 0.5, 0, 0.4295], ["Ge", "2a", 0, 0, 0.3565], ["Ge", "2a", 0, 0, 0.6572], ["Ge", "2b", 0.5, 0, 0.5687], ["Ge", "2b", 0.5, 0, 0.856]], "relaxed_in": "r²SCAN", "before_relaxation": {"source": "a calculated one from the Open Quantum Materials Database", "space_group": "Amm2", "cell": {"a": 4.195, "b": 4.219, "c": 16.735}, "sites": [["La", "2a", 0, 0, 0], ["Y", "2b", 0.5, 0, 0.2182], ["Co", "2a", 0, 0, 0.7891], ["Co", "2b", 0.5, 0, 0.4265], ["Ge", "2a", 0, 0, 0.3569], ["Ge", "2a", 0, 0, 0.6547], ["Ge", "2b", 0.5, 0, 0.565], ["Ge", "2b", 0.5, 0, 0.8561]]}}, "notes_on_the_results": {"notes": ["The formation energy is relative to double hcp La, hcp Y (ferromagnetic in r²SCAN, unlike the real metal; the moments lower that metal by about 40 meV per Y atom), ferromagnetic fcc Co (lower in r²SCAN than its usual form) and diamond Ge.", "The relaxed crystal is itself among the listed phases, one from OQMD.", "Only some starts reach its moments, and DFT often gives such a metal moments that the real one lacks, so this one's may not be real."]}, "run_times": {"relaxation_and_ground_state": ["The learned potential PET-OMat, first guess at the structure, which DFT may not use (8 atoms): 13 s on 4 vCPUs (AMD EPYC).", "r²SCAN single point, 9 runs (8 atoms): from 14 s (288 k-points, light settings) to 45 s (576 k-points) on 4 vCPUs (AMD EPYC), summing to 4.5 min.", "r²SCAN single point, 5 runs (16 atoms, spin-polarised): from 22 s (140 k-points, light settings) to 87 s (144 k-points, light settings) on 16 vCPUs (AMD EPYC), summing to 4.6 min.", "r²SCAN relaxation, 3 runs: from 10 s (8 atoms, 280 k-points, 5 steps) to 91 s (16 atoms, 147 k-points, spin-polarised, 7 steps) on 16 vCPUs (AMD EPYC), summing to 1.9 min.", "r²SCAN single point with band energies (16 atoms, 288 k-points, bands at 219 k-points, spin-polarised): 2.5 min on 16 vCPUs (AMD EPYC).", "Together these used 2.7 vCPU-hours."]}}